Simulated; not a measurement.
{"formula": "HfFe4Cu", "space_group": "F-43m", "property": "Bader charges", "method": {"name": "r²SCAN, with Bader's analysis of the density", "program": "our DFT code", "known_error": "In our tests on over 100 crystals, our DFT code's and VASP's mean charges of an element differed by 0.01 e in the median, and by about 0.3 e at most, in perchlorates, where our DFT code's match a calculation with all the electrons."}, "notes": ["A Bader charge is not an oxidation state: in a salt it's usually smaller, and in an alloy it also counts how the atoms share the space.", "Our own script averages the atoms' charges, and gives any maximum of the density on a bond between two like atoms of a non-metal or metalloid to those atoms.", "Electrons between the atoms, as in an electride, count as an atom's unless the density has a maximum there.", "The values leave out spin–orbit coupling.", "The remaining notes are on the crystal's structure and ground state.", "r²SCAN puts the magnetic metals Cr, Fe and Co too low in energy beside many of their compounds, so one that has been made can seem unstable, most of all where that element is among its competing phases.", "r²SCAN can give a metal moments that are too large, or that the real one lacks, and can choose the wrong order."], "values": {"mean_charges_e": {"Hf": 1.53, "Fe": -0.31, "Cu": -0.28}, "mean_basin_volumes_Å3": {"Hf": 13.6, "Fe": 13.1, "Cu": 14.2}}, "structure": {"cell": {"a": 6.851}, "sites": [["Hf", "4a", 0, 0, 0], ["Fe", "16e", 0.6257, 0.6257, 0.6257], ["Cu", "4c", 0.25, 0.25, 0.25]], "relaxed_in": "r²SCAN", "starting_structure": "a calculated one from the Alexandria database"}, "ground_state": {"method": "r²SCAN", "program": "our DFT code", "energy_above_hull_meV_per_atom": 133, "magnetic_order": "ferromagnetic"}, "run_times": {"this_property": ["Our DFT code, r²SCAN single point with Bader charges (6 atoms, 10×10×10 k-mesh, spin-polarised): 91 s on 4 vCPUs (Intel Xeon)."]}}